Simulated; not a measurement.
{"property": "formation energy and charge levels of a defect in a 2D semiconductor or insulator", "host": "monolayer GaTe (GaSe type)", "formula": "GaTe", "defect": "Pb on a site of Ga", "symbol": "Pb_Ga", "series": ["Atoms on a site of Ga, in monolayer GaTe, with what is put in changing", "Monolayers with Pb on the site of a cation, with the host changing"], "method": "Plane-wave PAW DFT in our DFT code, on a free-standing monolayer that repeats only in its plane, with no symmetry and no vibrations. r²SCAN+rVV10 made 56 rough relaxations in a cell of 36 sites at one k-point, from different sites, remade bonds, random moves and net spins, and from the lowest neutral shapes among 120 relaxations in a learned potential. The search had no starts from the learned potential PET-MAD. In 3,051 other cases its starts gave a neutral form over 0.1 eV (4% of a typical gap) below the other first starts' in 1.0%, and such a form of another defect in 2.4%. That test covered only neutral states. r²SCAN+rVV10 relaxed the lowest few at each charge in the main cell of 144 sites at Γ, and HSE06, which has no dispersion here, relaxed the lowest few of those, and each charge's shape at the next. r²SCAN+rVV10 also tried HSE06's lowest. rev-vdW-DF2 relaxed only r²SCAN+rVV10's lowest, or failing that HSE06's. Each of these three functionals has its own lattice, which is held. Forces were brought under 0.025 eV/Å. The charges from −2 to +2 were tried. The screened hybrid is a single point on HSE06's structure. It is r²SCAN with a share of exact exchange that follows the sheet's calculated screening, from 11% at short range to 100% at long range. Spin–orbit coupling is only in the values that name it, which are single points with any moment along the normal. Each listed charge's lowest state in the main cell was tested by our DFT code's search for lower electronic states. A charged cell is corrected to a lone defect by our own form of the dielectric-slab correction (after Komsa and others, Phys. Rev. X 4, 031044), with r²SCAN+rVV10's static polarisabilities and the far atoms' potentials.", "lab_check_and_known_error": "This kind missed its lab check for levels, sites and ionisation energies, and passed it for the type of doping. The levels were measured by tunnelling in Mo and W dichalcogenides on substrates, while these sheets are free, and are themselves uncertain by 0.1 to 0.35 eV. With spin–orbit shifts added, HSE06's one-electron levels missed 21 measured depths by 0.30 eV on average (14% of the gap, against a mark of 10%), mostly by being shallower, and ordered 87% of clearly different pairs rightly. Its charge transition levels missed 12 by 0.29 eV (15%), the screened hybrid's by 0.27 (14%), and both ordered only 55% rightly. HSE06 had the measured type of doping in 24 of 26 cases, and the site, shape or spin in 10 of 14, some of them measured on thicker crystals, and two hosts' ionisation energies missed by 3% on average. Before doubtful measurements were set aside those were 25 of 29, 10 of 15 and, for three hosts, 6%. No formation energy was checked against a measurement. In r²SCAN+rVV10, and mostly in Mo and W dichalcogenides, a cell about twice as large moved formation energies and levels by 0.02 eV on average (under 1% of the mean energy or gap), though a shallow carrier's can move by 0.2. In that functional VASP repeated 49 formation energies to 0.02 eV on average (0.7% of their mean size), and 99 levels to under 0.01 eV (0.3% of the gap). In 59 cases from across this kind, a search with three times the starts found an HSE06 state that was over 0.1 eV lower (4% of a typical gap) at 10 of 195 charges, by up to 0.85 eV, though at none in a Mo or W dichalcogenide.", "definitions": "A defect counts as named while its guests stay near their sites and no other atom leaves its own by most of a bond. Other defects of the same atoms, such as swaps, weren't searched in full. Charge transition levels are thermodynamic, between the lowest shapes and spins found at each charge, and include the weakly screened energy of charging a sheet in vacuum. Of the band gaps, only the screened hybrid's and G₀W₀'s have that energy too, so a level just beyond another method's edge (a negative depth) can be inside a free sheet's gap. The screened hybrid's depths can be a few tenths of an eV too large, as its gap is mostly wider than G₀W₀'s and lacks spin–orbit coupling. A substrate or a dielectric would narrow the gap, and make donors and acceptors shallower. A carrier spreads over the cell if its mean weight on the outer half of the atoms is over 60% of that on all. A charge that is only such a carrier isn't counted, and a method that doesn't hold a charge has no value for its levels. A defect that is positive at mid-gap acts as a donor, and one that is negative as an acceptor, while a neutral one may still be a deep trap. There two charges are given where a level lies within 0.1 eV, and a neutral defect's spread carrier counts as given up. The screening length is 2π times the in-plane polarisability. One-electron levels are Kohn–Sham eigenvalues above that method's valence band, aligned by the far atoms with no charge correction. They're among the ten bands on either side of the last filled one, less those that spread over the cell. Without spin or spin–orbit coupling each holds two electrons. HSE06's solid reservoirs have r²SCAN+rVV10's cells, which are scaled to its own minimum unless they hold layers, chains or molecules. In a limit that is rich in one of the host's elements, the monolayer sets the other's, and no further compound is considered. A method in which the monolayer is unstable against its elements has no such limits. Heights count from the bent sheet, and nearest atoms are in Å from the defect's middle, with z along the normal. Moments are Hirshfeld's. A small v is a vacancy.", "notes": ["Pb_Ga(-1) ended with another shape in rev-vdW-DF2 than it started with.", "At the charge +2, r²SCAN+rVV10 didn't hold a further hole at the defect.", "At the charge -2, r²SCAN+rVV10 didn't hold a further electron at the defect."], "host_values": {"lattice_constants_Å": {"HSE06": [4.091], "r²SCAN+rVV10": [4.064], "rev-vdW-DF2": [4.107]}, "bonds_in_HSE06_Å": {"Ga–Ga": [2.45], "Ga–Te": [2.67]}, "band_gap_eV": {"HSE06": 2.17, "screened hybrid": 2.83, "r²SCAN+rVV10": 1.85, "rev-vdW-DF2": 1.45, "r²SCAN+rVV10 with spin–orbit coupling": 1.71, "G₀W₀ from r²SCAN, on HSE06's structure": 2.87}, "valence_band_from_the_vacuum_eV": {"HSE06": -5.73, "screened hybrid": -6.09, "r²SCAN+rVV10": -5.54, "rev-vdW-DF2": -5.5, "r²SCAN+rVV10 with spin–orbit coupling": -5.41}, "static_screening_length_in_r²SCAN+rVV10_Å": 44.5, "carriers_trapped_by_the_perfect_sheet": {"about": "In the same cells and methods, the sheet with no defect was searched for a pair of holes or of electrons that traps itself, from joined atoms and broken bonds, and in HSE06 for a single carrier, from a few distortions. A positive depth means that they are lower trapped than in the band, and a negative one that the state is metastable. No barrier to trapping was calculated, and none of this was checked against a measurement.", "states": [{"carriers": "a hole", "structure_in_HSE06": "No bond is made or broken. The largest moment is 0.07 μB, on Te.", "transition": "(+1/0)", "above_the_valence_band_eV": {"HSE06": -0.29, "screened hybrid": 0.07}}]}, "formation_energy_eV_per_formula_unit": {"HSE06": -0.93, "r²SCAN+rVV10": -0.72, "rev-vdW-DF2": -0.58}}, "formation_energy_when_neutral_eV": {"from fcc Pb and solid Ga (Cmce)": {"HSE06": 1.46, "r²SCAN+rVV10": 1.4, "rev-vdW-DF2": 1.26}, "on the two limits": "They are lower bounds, since a guest's own compounds with the host's elements may form first, which can raise them by several eV.", "Ga-rich, with Pb from fcc Pb": {"HSE06": 1.46, "r²SCAN+rVV10": 1.4, "rev-vdW-DF2": 1.26}, "Te-rich, with Pb from fcc Pb": {"HSE06": 0.53, "r²SCAN+rVV10": 0.69, "rev-vdW-DF2": 0.68}}, "charge_with_the_Fermi_level_at_mid_gap": {"HSE06": "+1 or 0", "screened hybrid": "+1 or 0", "r²SCAN+rVV10": "0", "rev-vdW-DF2": "0"}, "charges_stable_within_the_gap": {"HSE06": [1, 0, -1], "screened hybrid": [1, 0, -1]}, "charge_transition_levels": [{"transition": "(+1/0)", "from_the_vacuum_eV": {"HSE06": -4.71, "screened hybrid": -4.77, "r²SCAN+rVV10": -4.73, "rev-vdW-DF2": -4.91, "r²SCAN+rVV10 with spin–orbit coupling": -4.71}, "above_the_valence_band_eV": {"HSE06": 1.02, "screened hybrid": 1.32, "r²SCAN+rVV10": 0.8, "rev-vdW-DF2": 0.59, "r²SCAN+rVV10 with spin–orbit coupling": 0.7}, "below_the_conduction_band_eV": {"HSE06": 1.15, "screened hybrid": 1.51, "r²SCAN+rVV10": 1.04, "rev-vdW-DF2": 0.86, "r²SCAN+rVV10 with spin–orbit coupling": 1.01}}, {"transition": "(0/-1)", "from_the_vacuum_eV": {"HSE06": -4.11, "screened hybrid": -4.09, "r²SCAN+rVV10": -4.08, "rev-vdW-DF2": -4.31, "r²SCAN+rVV10 with spin–orbit coupling": -4.06}, "above_the_valence_band_eV": {"HSE06": 1.62, "screened hybrid": 1.99, "r²SCAN+rVV10": 1.46, "rev-vdW-DF2": 1.19, "r²SCAN+rVV10 with spin–orbit coupling": 1.35}, "below_the_conduction_band_eV": {"HSE06": 0.55, "screened hybrid": 0.84, "r²SCAN+rVV10": 0.39, "rev-vdW-DF2": 0.26, "r²SCAN+rVV10 with spin–orbit coupling": 0.36}}], "agreement_of_the_methods": "HSE06, r²SCAN+rVV10 and rev-vdW-DF2 agree on the sign of the formation energy from the elements, and span 0.20 eV, or 14% of the largest. HSE06, screened hybrid, r²SCAN+rVV10 and rev-vdW-DF2 agree on its charge at mid-gap, though a level lies close to there. From the vacuum, the 4 functionals' (+1/0) levels span 0.20 eV, or 9% of HSE06's gap. From the vacuum, the 4 functionals' (0/-1) levels span 0.23 eV, or 11% of HSE06's gap.", "states": [{"charge": 1, "method": "HSE06", "net_spin_μB": 0, "structure": "One Pb lies 0.16 Å inwards from a site of Ga, with 1 Ga at 2.79 Å and 3 Te at 2.89 Å.", "Bader_charges_e": ["Pb +0.46"], "one_electron_levels_in_the_gap_eV": {"HSE06": ["1.58: empty, 59% on Te, 30% on Ga, 12% on Pb"], "r²SCAN+rVV10 with spin–orbit coupling": ["1.13 (×2): empty"]}, "charge_correction_eV": 0.66, "nearest_atoms": ["Pb 0.00 0.00 1.03", "Ga 0.00 0.00 -1.76", "Te 0.00 2.47 2.54", "Te 2.14 -1.23 2.54", "Te -2.14 -1.23 2.54", "Ga 2.07 3.59 1.25", "Ga -4.14 0.00 1.25", "Ga -2.07 3.59 1.25", "Ga 2.07 -3.59 1.25", "Ga 4.14 0.01 1.25", "Ga -2.07 -3.59 1.25"]}, {"charge": 0, "method": "HSE06", "net_spin_μB": 1, "structure": "One Pb lies 0.08 Å outwards from a site of Ga, with 1 Ga at 2.85 Å and 3 Te at 2.97 Å.", "largest_moments_μB": ["Ga 0.19", "Te 0.10", "Te 0.10", "Pb 0.10", "Te 0.10", "Te 0.08", "Te 0.08"], "Bader_charges_e": ["Pb +0.51"], "one_electron_levels_in_the_gap_eV": {"HSE06": ["1.05: up, filled, 61% on Te, 27% on Ga, 12% on Pb", "1.61: down, empty, 58% on Te, 31% on Ga, 11% on Pb"], "r²SCAN+rVV10 with spin–orbit coupling": ["0.87: filled", "1.23: empty"]}, "nearest_atoms": ["Pb 0.00 0.00 1.33", "Ga 0.01 -0.01 -1.52", "Te 2.28 -1.32 2.72", "Te -2.27 -1.32 2.73", "Te 0.01 2.63 2.73", "Ga -2.02 3.57 1.29", "Ga -4.10 -0.04 1.29", "Ga 2.09 -3.55 1.28", "Ga 4.11 -0.04 1.28", "Ga 2.03 3.57 1.28", "Ga -2.08 -3.55 1.28"]}, {"charge": -1, "method": "HSE06", "net_spin_μB": 0, "structure": "One Pb lies 0.21 Å outwards and 0.28 Å sideways from a site of Ga, with 1 Ga at 2.84 Å and 3 Te at 2.99 (×2) and 3.20 Å. The sheet bends by 0.1 Å across the cell.", "Bader_charges_e": ["Pb +0.56"], "one_electron_levels_in_the_gap_eV": {"HSE06": ["0.94: filled, 60% on Te, 29% on Ga, 11% on Pb"], "r²SCAN+rVV10 with spin–orbit coupling": ["0.77 (×2): filled"]}, "charge_correction_eV": 0.66, "nearest_atoms": ["Pb 0.00 0.00 1.48", "Ga 0.51 0.32 -1.29", "Te 0.28 2.73 2.67", "Te 2.51 -1.09 2.69", "Te -2.37 -1.34 3.16", "Ga -1.92 -3.34 1.48", "Ga -3.87 0.04 1.48", "Ga -1.75 3.69 1.26", "Ga 2.24 3.69 1.17", "Ga 2.31 -3.33 1.27", "Ga 4.30 0.13 1.17"], "next_states_found": [{"higher_by_eV": {"HSE06": 0.0}, "net_spin_μB": 0, "structure": "One Pb lies 0.46 Å outwards from a site of Ga, with 1 Ga at 2.91 Å and 3 Te at 3.06 Å."}]}], "run_times": ["r²SCAN+rVV10 single point in our DFT code (36 atoms): 15 s on 4 vCPUs (AMD EPYC).", "r²SCAN+rVV10 rough relaxations of the search, up to eight in turn, in our DFT code, 15 runs (36 atoms): 33 to 2,560 s each on 4 vCPUs (AMD EPYC 9755).", "relaxations with a learned potential, and not DFT (36 atoms): 3 s on one shared H100.", "r²SCAN+rVV10 single point in our DFT code, 5 runs (144 atoms): 76 to 418 s each on 16 vCPUs (AMD EPYC, AMD EPYC 9755).", "r²SCAN+rVV10 relaxation in our DFT code, 6 runs (144 atoms): 259 to 829 s each on 16 vCPUs (AMD EPYC 9755, Intel Xeon 6975P-C).", "r²SCAN+rVV10 relaxation in our DFT code, in which at least one calculation stopped for want of memory (144 atoms): 446 s on 16 vCPUs (AMD EPYC 9755).", "r²SCAN+rVV10 relaxation in our DFT code (144 atoms): 21 s on one H100.", "HSE06 single point in our DFT code (144 atoms): 19 s on one H200.", "HSE06 relaxation in our DFT code, 9 runs (144 atoms): 14 to 35 s each on one H100.", "HSE06 search for a lower electronic state in our DFT code, 4 runs (144 atoms): 52 to 62 s each on one H100.", "r²SCAN+rVV10 search for a lower electronic state in our DFT code, in which at least one calculation stopped for want of memory (144 atoms): 696 s on 16 vCPUs (AMD EPYC 9755).", "r²SCAN+rVV10 search for a lower electronic state in our DFT code (144 atoms): 16 s on one H100.", "screened hybrid single point in our DFT code (144 atoms): 62 s on one H200.", "screened hybrid single point with a search for a lower electronic state in our DFT code, 3 runs (144 atoms): 68 to 180 s each on one H100.", "rev-vdW-DF2 single point in our DFT code (144 atoms): 58 s on 16 vCPUs (AMD EPYC).", "rev-vdW-DF2 relaxation with a search for a lower electronic state in our DFT code, 3 runs (144 atoms): 305 to 455 s each on 16 vCPUs (AMD EPYC 9755, Intel Xeon 6975P-C).", "r²SCAN+rVV10 spin–orbit single point in our DFT code (144 atoms): 23 s on one H200.", "r²SCAN+rVV10 spin–orbit single point with a search for a lower electronic state in our DFT code, 3 runs (144 atoms): 19 to 62 s each on one H100.", "r²SCAN+rVV10 search for a lower electronic state in our DFT code, 2 runs (144 atoms): 546 to 1,144 s each on 16 vCPUs (AMD EPYC 9755)."]}